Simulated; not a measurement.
{"formula": "Nb2Ru5Ir", "space_group": "Pbam", "property": "relaxed structure and formation energy", "method": {"name": "r²SCAN", "program": "dft", "known_error": "On alloys and other crystals with few anions or none in our tests, it missed measured formation enthalpies by 0.05 eV per atom and volumes by 1.5% on average. Its competing phases and elements may have used any of our builds. Put on one zero, their energies agreed within 0.13 meV per atom in nine of ten, but about one magnetic run in fifty ended in another state."}, "notes": ["A learned potential took the relaxation's first steps, and DFT finished it. No distortion of lower symmetry was looked for, except any that an order of spins or orbitals brings, so the crystal may be unstable against one.", "The values with spin–orbit coupling rest on a further run, with no atom moved. All the others leave it out.", "The hull is built from a list of measured and predicted phases of these elements, in the same method. Most of those were relaxed by a learned potential and then loosely by DFT, which in a few left the potential's cell as it was.", "In our tests the cohesive energies of 22 transition metals missed by 0.4 eV per atom on average, and a compound carries its elements' errors in proportion.", "The states at the Fermi level are averaged over about 0.1 eV.", "A label such as Ru1 counts that element's sites, in the structure's order.", "The formation energy is relative to bcc Nb, hcp Ru and fcc Ir.", "Our list of phases has no other structure of this formula, so none was compared."], "values": {"formation_energy_eV_per_atom": -0.253, "energy_above_hull_meV_per_atom": 27, "cohesive_energy_eV_per_atom": 6.69, "band_gap_eV": 0.0, "states_at_fermi_level_per_eV_per_atom": 0.99, "unenhanced_sommerfeld_coefficient_mJ_per_K2_per_mol_of_atoms": 2.32, "density_g_per_cm3": 12.6, "volume_Å3_per_atom": 14.55, "magnetic_order": "none", "formation_energy_with_spin_orbit_eV_per_atom": -0.255, "band_gap_with_spin_orbit_eV": 0.0, "states_at_fermi_level_with_spin_orbit_per_eV_per_atom": 0.98, "dimensions_of_bonding": 3, "is_polar": false, "nearest_neighbours_Å": {"Nb–Ru": 2.72, "Ru–Ir": 2.73, "Ru–Ru": 2.74}, "neighbours": {"Nb": "10 Ru at 2.72 to 2.76 Å and 2 Ir at 2.75 Å [cuboctahedron]", "Ru1": "6 Ru (4 at 2.74 and 2 at 2.75 Å), 2 Ir at 2.74 Å and 4 Nb at 2.75 Å [cuboctahedron]", "Ru2": "4 Nb (2 at 2.72 and 2 at 2.76 Å), 6 Ru at 2.74 Å and 2 Ir at 2.75 Å [cuboctahedron]", "Ru3": "1 Ir at 2.73 Å, 4 Nb at 2.73 Å and 7 Ru (6 at 2.74 and 1 at 2.75 Å) [cuboctahedron]", "Ir": "8 Ru (2 at 2.73, 2 at 2.74 and 4 at 2.75 Å) and 4 Nb at 2.75 Å [cuboctahedron]"}, "shortest_distances_of_other_pairs_Å": {"Nb–Nb": 3.85, "Ir–Ir": 3.88}, "lowest_mixture_of_other_formulas": [{"formula": "Nb3Ru5", "space_group": "Pbam", "share_of_atoms": 0.476, "formation_energy_eV_per_atom": -0.292, "structure_is_from": "our own calculations"}, {"formula": "Nb4Ru5Ir7", "space_group": "Pm", "share_of_atoms": 0.286, "formation_energy_eV_per_atom": -0.493, "structure_is_from": "our own calculations"}, {"formula": "Ru", "share_of_atoms": 0.238}], "energy_above_that_mixture_meV_per_atom": 27}, "structure": {"cell": {"a": 5.478, "b": 10.962, "c": 3.878}, "sites": [["Nb", "4g", 0.2485, 0.1266, 0], ["Ru", "2b", 0, 0, 0.5], ["Ru", "4g", 0.2482, 0.8749, 0], ["Ru", "4h", 0.0008, 0.2512, 0.5], ["Ir", "2d", 0, 0.5, 0.5]], "relaxed_in": "r²SCAN", "before_relaxation": {"source": "a calculated one from the Alexandria database", "space_group": "Pbam", "cell": {"a": 5.534, "b": 11.076, "c": 3.9}, "sites": [["Nb", "4g", 0.2485, 0.1262, 0], ["Ru", "2b", 0, 0, 0.5], ["Ru", "4g", 0.2483, 0.8748, 0], ["Ru", "4h", 0.0019, 0.252, 0.5], ["Ir", "2d", 0, 0.5, 0.5]]}}, "notes_on_the_results": {"notes": ["No lower state came from starting with parallel or opposed spins."]}, "run_times": {"relaxation_and_ground_state": ["The learned potential PET-MAD, first guess at the structure, which DFT may not use (16 atoms): 12 s on 4 vCPUs (AMD EPYC).", "r²SCAN single point, 2 runs (16 atoms): 8 s (140 k-points, light settings) and 38 s (48 k-points, spin-polarised) on 4 vCPUs.", "r²SCAN single point, 20 runs (16 atoms): from 10 s to 71 s (both of those: 140 k-points, spin-polarised, light settings) on 16 vCPUs, summing to 7.2 min.", "r²SCAN relaxation (16 atoms, 180 k-points, 5 steps): 17 s on 16 vCPUs (Intel Xeon).", "r²SCAN single point with band energies (16 atoms, 180 k-points, bands at 195 k-points): 20 s on 16 vCPUs (Intel Xeon).", "r²SCAN single point with density of states (16 atoms, 108 k-points, 864-point k-mesh for the density of states): 18 s on 16 vCPUs (Intel Xeon).", "r²SCAN+SOC single point with density of states (16 atoms, 108 k-points, 864-point k-mesh for the density of states): 72 s on 16 vCPUs (Intel Xeon).", "Together these used 2.5 vCPU-hours."]}}